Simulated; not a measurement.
{"material": "amorphous SiO₂/largely crystalline HfO₂ with an oxide layer of 75% Gd and 25% Ge", "family": "dipole layers between amorphous silica and largely crystalline hafnia", "design": {"dopant": "Ge", "codopant": "Gd", "share": 75}, "added_cations_1e14_per_cm2": {"Gd": 5.44, "Ge": 1.81}, "method": "Learned potentials made this structure. NEP89 quenched the two films, and PET-MAD relaxed them, and then, with every mass set to 25 u, melted the middle of the stack at 5000 K, held it at 3200 K for 4.5 ps, cooled it to 1400 K in 9 ps and then to 100 K, and relaxed it. r²SCAN in VASP at 420 eV (PAW, Γ point, dipole correction) then relaxed it for up to 12 steps, towards 0.12 eV/Å. Atoms tagged 0 stayed where the potentials put them, and those tagged 2 moved as one body. A threshold shift is the vacuum step of a blank, which is the same stack with a layer of HfO₂, less this stack's. The learned potential is poor for open 4f shells, so it melted Y in place of Gd, and only the DFT relaxation tells the two apart. There Gd is trivalent, with its 4f electrons held in the core, so their levels are left out of the gap. Our DFT code has no PAW file of Eu, Gd or Yb with 4f in the core, so VASP calculated these cells. The undoped ones are our DFT code's.", "check_against_measurements": "This method missed its check: for six elements, differences between mean shifts were 0.32 V off, where 0.25 was allowed and predicting no change gives 0.44. That supports a large change's direction, and not its size. The other quantities are unchecked. Measured with Gd alone, in other stacks: about −0.35 V from a cap of unknown dose, though +0.11 V without the gate's silicon overlayer (Caraveo-Frescas et al., Applied Physics Letters, 2012). No measured shift was compared for Ge.", "limits": "There is no silicon channel, gate metal or fixed charge, and the layer was put at the interface by hand. The potentials have no explicit long-range electrostatics. PET-MAD's energies favour large dipoles more than r²SCAN's do, so it probably exaggerates differences between layers. The slab's free faces can set its gap. The melt's height is fixed by an assumed volume for each oxide, which the added thickness mostly repeats.", "note": "This is one small glass. Its step scatters from glass to glass by 0.6 to 1.2 V, depending on the layer, so only the mean of many is a prediction. A state's shares are of its weight inside VASP's PAW spheres, and another division would give other shares.", "zero_of_the_shifts": "The blank only adds HfO₂ to HfO₂, which should shift nothing, yet its vacuum step lies 0.26 ± 0.05 V from that of the stack with no layer, for an unknown cause. So the zero of these shifts is unsure by about that much, and those from the blank were mostly more negative than the measured ones.", "threshold_shift_of_all_cells_V": {"mean": -0.382, "standard_error": 0.074, "cells": 127, "mean_from_the_stack_with_no_layer": -0.122}, "r2SCAN": {"vacuum_step_hafnia_less_silica_eV": -0.224, "slab_gap_eV": 3.747, "highest_filled_state_shares": {"O": 0.89, "Si": 0.0, "Hf": 0.03, "Gd": 0.08, "Ge": 0.0}, "lowest_empty_state_shares": {"O": 0.3, "Si": 0.09, "Hf": 0.0, "Gd": 0.57, "Ge": 0.04}, "threshold_shift_V": -1.145, "largest_force_left_eV_per_angstrom": 0.164, "dopants": {"Gd": {"effective_coordination_number": 4.84, "oxygen_bond_angstrom": 2.281, "share_of_its_oxygens_on_Si": 0.38, "share_of_its_oxygens_on_Hf": 0.58}, "Ge": {"effective_coordination_number": 3.9, "oxygen_bond_angstrom": 1.742, "share_of_its_oxygens_on_Si": 0.62, "share_of_its_oxygens_on_Hf": 0.25}}, "Si_O_Si_bridges": 42, "oxygens_on_one_Si": 13, "O_O_bonds": 0}, "structure_from_the_learned_potentials": {"cell_angstrom": [10.5, 10.5, 29.0], "elements": "O O Si O O O O Si Si O O Si O O O Si O O Si Si Si O O Si O O O Si O O Si Si O O O O O Si Si O O O Si Si O O Si O O Si O O O O O O O O O Si O Si Si O O O O Si Si O O Si Hf O O O Hf Hf O O O Hf O Hf O Hf Hf O O Hf Hf O O O O Hf O O O O Hf Hf O Hf Hf O O O O O O O O O Hf Hf Hf Hf O O O O O Hf O O Hf O O O O Hf O O O Hf Hf O O O Hf O O O Gd Gd O Gd O Ge O O O O Gd Ge O O O O Gd O O O Gd", "tags": "100010111010110001101101111100110011101101010001000101011110010100001000112212121111212222222122211212122112112211121222122111111112122211221221111111111111111111111", "positions_angstrom": [[9.569, 2.353, 10.962], [0.514, 7.755, 7.92], [7.578, 5.099, 5.959], [5.448, 2.96, 7.313], [9.216, 9.373, 13.472], [6.96, 9.418, 5.742], [9.817, 7.986, 15.389], [9.105, 2.386, 12.624], [2.482, 0.638, 9.333], [1.35, 4.02, 5.374], [10.486, 10.125, 11.094], [0.034, 3.964, 6.359], [1.041, 1.315, 9.546], [2.953, 7.734, 13.94], [3.249, 5.728, 5.605], [6.077, 6.374, 8.212], [7.47, 6.648, 5.385], [9.892, 6.137, 9.751], [9.879, 0.827, 10.131], [3.808, 7.034, 6.369], [9.925, 5.894, 11.487], [7.479, 2.09, 12.638], [5.039, 7.69, 5.54], [6.0, 2.714, 12.919], [6.786, 5.462, 16.384], [7.509, 7.369, 14.267], [6.88, 2.408, 9.717], [2.672, 8.782, 12.75], [6.71, 7.757, 7.646], [0.316, 5.029, 7.55], [6.895, 0.771, 9.681], [4.478, 0.303, 11.566], [4.504, 6.445, 7.743], [2.979, 3.756, 7.446], [10.066, 5.283, 15.989], [3.05, 0.386, 10.826], [9.362, 3.52, 13.696], [4.164, 3.02, 8.27], [9.001, 7.819, 13.902], [7.367, 9.082, 16.508], [4.05, 3.232, 5.122], [1.983, 6.174, 9.364], [5.555, 2.891, 5.706], [10.429, 10.172, 12.693], [9.461, 0.794, 8.553], [3.743, 1.508, 8.678], [9.966, 0.881, 7.023], [8.234, 0.268, 10.428], [0.534, 10.145, 6.711], [2.902, 4.169, 5.854], [2.411, 9.718, 8.45], [6.187, 5.885, 9.784], [6.595, 4.036, 5.194], [4.097, 9.587, 12.602], [0.008, 2.388, 6.746], [3.717, 5.827, 11.41], [5.662, 0.057, 10.51], [2.254, 7.929, 11.419], [1.392, 9.691, 13.212], [0.559, 6.25, 8.561], [9.084, 4.483, 5.793], [3.53, 7.94, 15.444], [1.488, 8.949, 7.364], [4.314, 3.833, 9.633], [8.576, 0.774, 6.213], [6.12, 1.372, 5.531], [6.996, 5.216, 7.494], [7.029, 0.372, 6.468], [2.254, 6.372, 10.971], [2.605, 8.134, 6.478], [6.599, 0.377, 8.092], [6.583, 7.89, 6.021], [9.864, 3.621, 19.713], [3.088, 9.008, 20.206], [6.605, 5.486, 23.87], [1.686, 0.238, 22.064], [4.434, 3.68, 19.731], [2.797, 8.984, 22.346], [8.441, 3.735, 18.21], [9.463, 3.736, 21.866], [4.875, 1.604, 12.47], [1.9, 5.467, 18.676], [8.378, 2.037, 20.202], [7.152, 2.002, 18.522], [4.162, 1.988, 23.834], [1.949, 8.93, 18.346], [0.21, 0.234, 23.451], [4.216, 0.238, 21.87], [9.411, 1.987, 23.826], [2.8, 1.987, 22.355], [8.047, 5.485, 22.342], [9.41, 5.49, 23.822], [6.606, 8.98, 23.871], [3.015, 0.142, 18.218], [1.354, 1.986, 23.878], [5.461, 0.232, 23.455], [4.213, 3.734, 21.871], [0.436, 8.839, 19.932], [0.368, 10.187, 17.81], [6.932, 3.733, 22.063], [4.548, 7.296, 19.8], [5.46, 7.232, 23.448], [5.794, 0.313, 18.079], [5.461, 3.734, 23.456], [8.049, 1.984, 22.348], [8.3, 5.563, 20.162], [3.079, 5.373, 20.295], [1.683, 3.736, 22.065], [5.58, 5.49, 19.847], [5.568, 9.079, 19.952], [9.46, 7.234, 21.859], [6.933, 0.234, 22.061], [0.376, 5.504, 20.082], [6.041, 7.342, 18.113], [6.316, 7.423, 15.886], [0.208, 3.735, 23.454], [7.017, 9.151, 18.536], [2.797, 5.487, 22.348], [1.352, 5.488, 23.872], [9.464, 0.239, 21.863], [8.63, 6.989, 17.961], [4.211, 7.233, 21.864], [6.605, 1.982, 23.874], [4.332, 0.335, 19.732], [5.65, 1.987, 19.944], [0.38, 1.825, 19.608], [9.892, 0.12, 19.736], [3.135, 2.066, 20.154], [10.021, 1.148, 13.202], [3.329, 4.167, 18.01], [3.823, 2.116, 16.326], [0.208, 7.235, 23.446], [8.334, 8.843, 20.12], [1.68, 7.236, 22.054], [4.163, 8.983, 23.821], [8.047, 8.984, 22.34], [7.077, 5.411, 18.456], [3.138, 7.151, 18.43], [6.931, 7.234, 22.053], [1.354, 8.982, 23.871], [9.743, 7.17, 19.807], [9.412, 8.986, 23.816], [4.161, 5.488, 23.826], [0.624, 7.088, 17.959], [5.366, 0.767, 15.878], [8.28, 3.912, 9.736], [5.726, 2.983, 14.486], [4.779, 4.168, 16.174], [8.407, 0.245, 18.363], [5.012, 4.898, 10.76], [10.432, 1.871, 16.258], [2.38, 8.529, 16.374], [0.728, 3.894, 18.191], [4.857, 8.949, 15.493], [9.012, 3.442, 15.795], [9.904, 6.791, 16.685], [5.886, 3.665, 18.088], [7.453, 1.691, 16.395], [4.348, 6.515, 15.754], [9.64, 7.017, 12.636], [1.739, 1.957, 17.61], [1.02, 5.574, 11.687], [5.858, 4.114, 12.036], [8.735, 4.842, 11.52], [9.298, 0.048, 16.272]]}, "structure_after_r2SCAN": {"cell_angstrom": [10.5, 10.5, 29.0], "elements": "O O Si O O O O Si Si O O Si O O O Si O O Si Si Si O O Si O O O Si O O Si Si O O O O O Si Si O O O Si Si O O Si O O Si O O O O O O O O O Si O Si Si O O O O Si Si O O Si Hf O O O Hf Hf O O O Hf O Hf O Hf Hf O O Hf Hf O O O O Hf O O O O Hf Hf O Hf Hf O O O O O O O O O Hf Hf Hf Hf O O O O O Hf O O Hf O O O O Hf O O O Hf Hf O O O Hf O O O Gd Gd O Gd O Ge O O O O Gd Ge O O O O Gd O O O Gd", "tags": "100010111010110001101101111100110011101101010001000101011110010100001000112212121111212222222122211212122112112211121222122111111112122211221221111111111111111111111", "positions_angstrom": [[9.685, 2.282, 10.901], [0.514, 7.755, 7.92], [7.578, 5.099, 5.959], [5.448, 2.96, 7.313], [9.426, 9.283, 13.55], [6.96, 9.418, 5.742], [10.201, 7.757, 15.281], [9.275, 2.319, 12.553], [2.518, 0.614, 9.336], [1.35, 4.02, 5.374], [10.554, 10.024, 11.059], [0.034, 3.964, 6.359], [1.065, 1.255, 9.532], [3.212, 7.575, 13.819], [3.249, 5.728, 5.605], [6.077, 6.374, 8.212], [7.47, 6.648, 5.385], [9.922, 6.14, 9.74], [9.935, 0.748, 10.118], [3.808, 7.034, 6.369], [10.019, 5.819, 11.429], [7.661, 2.029, 12.51], [5.039, 7.69, 5.54], [6.183, 2.619, 12.82], [7.21, 5.204, 16.28], [7.818, 7.144, 14.197], [6.912, 2.34, 9.75], [2.82, 8.672, 12.707], [6.71, 7.757, 7.646], [0.316, 5.029, 7.55], [6.946, 0.705, 9.683], [4.557, 0.25, 11.518], [4.504, 6.445, 7.743], [2.979, 3.756, 7.446], [10.625, 5.066, 15.769], [3.111, 0.36, 10.816], [9.618, 3.464, 13.574], [4.164, 3.02, 8.27], [9.277, 7.68, 13.869], [7.742, 8.794, 16.392], [4.05, 3.232, 5.122], [2.015, 6.167, 9.307], [5.555, 2.891, 5.706], [10.579, 10.073, 12.661], [9.461, 0.794, 8.553], [3.743, 1.508, 8.678], [9.966, 0.881, 7.023], [8.292, 0.188, 10.416], [0.534, 10.145, 6.711], [2.902, 4.169, 5.854], [2.411, 9.718, 8.45], [6.206, 5.876, 9.772], [6.595, 4.036, 5.194], [4.206, 9.537, 12.554], [0.008, 2.388, 6.746], [3.778, 5.775, 11.38], [5.72, -0.063, 10.457], [2.331, 7.864, 11.372], [1.541, 9.582, 13.181], [0.559, 6.25, 8.561], [9.084, 4.483, 5.793], [3.892, 7.676, 15.297], [1.488, 8.949, 7.364], [4.348, 3.807, 9.638], [8.576, 0.774, 6.213], [6.12, 1.372, 5.531], [6.996, 5.216, 7.494], [7.029, 0.372, 6.468], [2.322, 6.305, 10.916], [2.605, 8.134, 6.478], [6.599, 0.377, 8.092], [6.583, 7.89, 6.021], [10.385, 3.318, 19.563], [3.63, 8.663, 20.057], [7.181, 5.149, 23.704], [2.262, -0.099, 21.898], [4.957, 3.351, 19.59], [3.373, 8.648, 22.18], [8.933, 3.434, 18.08], [10.039, 3.4, 21.699], [5.022, 1.569, 12.34], [2.4, 5.153, 18.547], [8.921, 1.716, 20.041], [7.666, 1.689, 18.394], [4.739, 1.651, 23.668], [2.45, 8.621, 18.237], [0.787, -0.102, 23.285], [4.792, -0.098, 21.704], [9.988, 1.651, 23.659], [3.376, 1.651, 22.189], [8.623, 5.148, 22.176], [9.986, 5.154, 23.655], [7.183, 8.644, 23.704], [3.572, -0.224, 18.079], [1.93, 1.649, 23.712], [6.038, -0.105, 23.289], [4.79, 3.398, 21.705], [0.957, 8.529, 19.789], [0.897, 9.928, 17.697], [7.509, 3.396, 21.897], [5.057, 6.979, 19.643], [6.036, 6.896, 23.282], [6.319, 0.006, 17.979], [6.037, 3.397, 23.29], [8.625, 1.648, 22.182], [8.841, 5.242, 19.999], [3.616, 5.049, 20.137], [2.26, 3.399, 21.898], [6.099, 5.17, 19.688], [6.098, 8.758, 19.824], [10.037, 6.898, 21.693], [7.509, -0.103, 21.894], [0.91, 5.191, 19.941], [6.515, 7.044, 18.0], [6.666, 7.145, 15.823], [0.784, 3.399, 23.287], [7.53, 8.837, 18.423], [3.373, 5.151, 22.182], [1.929, 5.151, 23.706], [10.041, -0.097, 21.697], [9.113, 6.694, 17.817], [4.787, 6.896, 21.698], [7.182, 1.645, 23.708], [4.875, 0.007, 19.59], [6.186, 1.671, 19.809], [0.898, 1.529, 19.477], [10.419, -0.18, 19.582], [3.682, 1.728, 20.004], [10.159, 1.056, 13.132], [3.799, 3.822, 17.91], [4.293, 1.784, 16.259], [0.784, 6.898, 23.279], [8.874, 8.509, 19.971], [2.256, 6.899, 21.887], [4.74, 8.647, 23.654], [8.623, 8.648, 22.174], [7.578, 5.091, 18.322], [3.628, 6.828, 18.286], [7.507, 6.898, 21.887], [1.931, 8.646, 23.704], [10.267, 6.859, 19.658], [9.988, 8.649, 23.65], [4.738, 5.151, 23.66], [1.11, 6.785, 17.84], [5.845, 0.434, 15.78], [8.365, 3.82, 9.678], [6.04, 2.758, 14.405], [5.193, 3.905, 16.076], [8.912, -0.078, 18.233], [5.089, 4.856, 10.761], [10.959, 1.569, 16.068], [2.752, 8.222, 16.261], [1.188, 3.608, 18.016], [5.226, 8.669, 15.361], [9.553, 3.184, 15.724], [10.404, 6.527, 16.547], [6.392, 3.342, 17.961], [7.969, 1.396, 16.276], [4.712, 6.252, 15.577], [9.848, 7.009, 12.509], [2.267, 1.624, 17.464], [1.106, 5.449, 11.592], [5.96, 4.062, 12.019], [8.814, 4.778, 11.47], [9.771, -0.242, 16.108]]}, "run_times": ["melt and quench of 2 cells with the learned potential PET-MAD, 64 runs (165 atoms): 3,140 to 6,475 s each on 4 vCPUs (AMD EPYC, Intel Xeon).", "r²SCAN relaxation in VASP, 128 runs (165 atoms): 1,196 to 7,557 s each on 16 vCPUs (AMD EPYC, Intel Xeon).", "HSE06 single point in VASP, 4 runs (165 atoms): 1,632 to 2,377 s each on 16 vCPUs (AMD EPYC)."]}